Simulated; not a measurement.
{"film": "amorphous In–Ga–Zn oxide (In:Ga:Zn = 1:2:1)", "defect": "one H in an oxygen vacancy", "method": "Plane-wave PAW DFT in VASP 6.6.1, with the potentials In_d, Ga_d_GW, Zn, O and H, at 450 eV, in a periodic amorphous cell of about 72 metal atoms, made self-consistent at the one k-point (¼, ¼, ¼). Each run begins with a rough one in PBEsol, which in a charged cell gives a BRMIX warning, as it starts from neutral atoms. Every run is a single point at a structure that r²SCAN relaxed in our DFT code, in a cell that a learned potential had quenched. A defect's structure is a minimum from a search about one site. It needn't be the lowest there, nor its charge the stable one. The cell has one defect for about 100 O, and a uniform background cancels any charge. Its O are matched to the perfect film's by the least movement, which also names any vacant site, and a distance from the defect is from the nearest of that site and its H. r²SCAN and LAK are meta-GGAs, and HSE06 is a screened hybrid. A quadrupole coupling, as NMR sees it, is C_Q = eQV_zz/h, where V_zz is the largest principal value in size of the electric field gradient at the nucleus, with the atoms at rest and no spin. η is that tensor's asymmetry, from 0 to 1, and near 1 the sign of C_Q means little. Q is 2.85783 for ²H, −25.58 for ¹⁷O, 772 for ¹¹⁵In, 107 for ⁷¹Ga and 122 for ⁶⁷Zn, in mb (Pyykkö, Mol. Phys. 116, 1328, 2018), the last good to 8%. The cores are frozen, so their polarisation is left out. The atoms described are any H, any hydroxyl's O, the nearest metal to any H on metal and, where electrons are trapped, the nearby metal or pair of metals whose spheres gain most s electrons in r²SCAN. Beside an H, those must also match the metals that hold the electrons in our DFT code. If that leaves no O or no metal, the most changed one is added, which is that within 4 Å whose 1s level the defect moves most, up or down. In, Ga and Zn count as bonded to O within 2.65, 2.35 and 2.5 Å, and to H within 2.45, 2.2 and 2.25, and H to O within 1.3.", "film's_making": "The film is modelled by 8 cubic, periodic and stoichiometric cells of 171 atoms, with no surface and no hydrogen of their own. A learned potential cooled each from a melt, at 10 K/ps from 1,900 to 700 K, at no pressure. r²SCAN relaxed the cells to zero pressure, though a cube keeps a shear stress of about 1 GPa, and aged them: it put a vacancy (neutral, and +2) or a proton at each O, or a hydride beside each metal atom, relaxed, undid that and relaxed again, and kept any form that was over 0.04 eV lower with no O–O or metal–metal bond. A wider search can still find lower ones. A sputtered or ALD film isn't made so, and its structure may differ.", "known_errors": "Against PySCF's r²SCAN with all electrons in 11 small molecules, the gradients at In, Ga and Zn were on average 10 to 12% too small with the usual potentials, and 2 to 4% with semicore ones, which free the next s and p shells. With either they were about 4% too small at O, and 3% too large at H. In four cells of amorphous InGaZnO₄, semicore potentials raised In's by 10%, Ga's by 9% and Zn's by 4%. No value here is corrected for that. In five defects' cells with the usual potentials, a cutoff of 600 eV or four k-points moved an element's in r²SCAN by under 1% on average. No larger cell was tried, and no second code has repeated a film.", "lab_check": "Against seven measured couplings of Zn, Ga and O in crystalline oxides and hydroxides, r²SCAN's median miss was 20%, which misses our bar of 15%, LAK's 20% and HSE06's 18%. r²SCAN's were 20 to 26% too small at three Ga, 43% at the one Zn, and up to 17% too large at three O. With semicore potentials, which we tried afterwards, its median miss was 18%. We found none at In or H, or in a film.", "series": "Quadrupole couplings: single H atoms in oxygen vacancies in amorphous In–Ga–Zn oxide (In:Ga:Zn = 1:2:1)", "cell": {"name": "cell 8, site 122", "atoms_with_no_defect": "In18 Ga36 Zn18 O99", "side_Å": 12.93, "film's_density_g/cm³": 5.66}, "charge": "+1", "hydrogen_is": "H on metal", "metals_about_the_vacant_site_in_the_perfect_film": "InGa2", "atoms_within_4_Å_of_the_defect_or_described_below,_by_their_numbers_in_this_cell,_xyz_in_Å": "the vacant site: -0.66 0.20 -0.19; H 170: 0.00 0.00 0.00; Ga 29: 0.74 1.33 -0.31; O 150: -2.43 -0.36 -1.22; Ga 34: -1.45 -1.81 -0.66; O 106: -0.02 -2.81 -0.12; O 95: 0.57 2.49 1.19; O 149: -3.01 0.63 1.33; O 118: 0.29 2.56 -1.60; O 158: 2.60 1.34 -0.65; O 115: 1.49 -0.39 -2.58; O 111: -2.20 -2.33 1.07; In 12: -3.85 0.95 -0.49; O 155: -0.80 1.01 3.03; Ga 26: 0.91 1.59 2.78; O 160: -2.78 2.55 -1.38; In 16: -2.04 2.32 2.06; Ga 22: -1.27 2.68 -2.55; O 116: 2.50 0.70 2.44; Ga 32: -3.25 -1.07 2.00; O 102: -1.86 -2.44 -2.36; O 125: -1.02 1.23 -3.70; Ga 28: -3.24 -1.06 -2.76; Ga 21: 1.40 -3.47 -1.03; Ga 27: 0.38 0.06 -3.94; Ga 19: 3.02 0.80 -2.42", "nuclei": [{"nucleus": "²H of atom 170", "is": "an H on metal", "neighbours_(and_how_many_O_each_metal_has)": "Ga at 1.55 Å (3 O); nearest O at 2.74 and 2.81 Å", "C_Q_MHz": {"r²SCAN": 0.085, "LAK": 0.089, "HSE06": 0.086}, "η": {"r²SCAN": 0.04, "LAK": 0.04, "HSE06": 0.04}}, {"nucleus": "¹⁷O of atom 111", "is": "the most changed O within 4 Å", "neighbours_(and_how_many_O_each_metal_has)": "Ga at 1.88 Å (4 O), Ga at 1.94 Å (5 O), Ga at 1.96 Å (4 O)", "from_the_defect_Å": 3.22, "in_the_perfect_film": "Ga at 1.85 Å (4 O), Ga at 1.90 Å (5 O), Ga at 2.05 Å (5 O)", "moved_from_there_Å": 0.34, "in_the_perfect_film_in_r²SCAN": {"C_Q_MHz": 5.89, "η": 0.89}, "C_Q_MHz": {"r²SCAN": 5.76, "LAK": 5.37, "HSE06": 5.98}, "η": {"r²SCAN": 0.55, "LAK": 0.55, "HSE06": 0.56}}, {"nucleus": "⁷¹Ga of atom 29", "is": "the nearest metal to an H on metal", "neighbours": "O at 1.84, 1.89 and 1.91 Å; H at 1.55 Å; nearest metal Zn at 2.95 Å", "from_the_defect_Å": 1.55, "in_the_perfect_film": "O at 1.83, 1.86, 1.88, 1.98 and 2.22 Å; nearest metal Ga at 2.80 Å", "moved_from_there_Å": 0.53, "in_the_perfect_film_in_r²SCAN": {"C_Q_MHz": -20.5, "η": 0.82}, "C_Q_MHz": {"r²SCAN": -29.0, "LAK": -28.7, "HSE06": -29.8}, "η": {"r²SCAN": 0.18, "LAK": 0.19, "HSE06": 0.18}}], "other_atoms_within_4_Å": {"columns": "the atom (and its neighbours), its distance from the defect in Å, C_Q in MHz in the perfect film in r²SCAN, the same here in r²SCAN, LAK and HSE06, and η here in r²SCAN", "rows": ["O 150 (InGa2, was InGa2Zn) 2.12 -2.07 -3.96 -3.77 -4.09 0.73", "Ga 34 (4 O, was 5 O) 2.20 -10.4 38.4 38.5 39.6 0.71", "O 106 (Ga3) 2.81 5.71 5.55 5.18 5.72 0.54", "O 95 (Ga2Zn, was InGa2Zn) 2.82 2.26 3.52 3.33 3.67 0.20", "O 149 (In2Ga) 2.83 4.79 5.91 5.48 6.16 0.81", "O 118 (Ga2Zn) 2.91 5.55 5.66 5.33 5.84 0.53", "O 158 (Ga2Zn) 2.99 4.15 3.97 3.68 4.14 0.46", "O 115 (InGa2, was Ga3) 3.01 -2.75 3.77 3.57 3.85 0.56", "In 12 (5 O) 3.29 -291 292 289 304 0.43", "O 155 (InGaZn) 3.30 3.24 3.83 3.52 4.01 0.60", "Ga 26 (4 O) 3.33 23.1 20.5 20.4 20.9 0.59", "O 160 (InGa2, was In2Ga2) 3.38 -4.02 4.76 4.46 4.98 0.87", "In 16 (4 O, was 6 O) 3.38 203 -290 -287 -311 0.32", "Ga 22 (4 O) 3.48 -15.3 -13.3 -13.2 -13.8 0.34", "O 116 (Ga2Zn) 3.56 5.27 5.25 4.81 5.47 0.12", "Ga 32 (4 O) 3.61 -14.3 16.3 16.3 16.9 0.84", "O 102 (InGa2) 3.62 5.34 4.70 4.35 4.92 0.65", "O 125 (InGa2) 3.68 5.63 5.37 4.94 5.64 0.79", "Ga 28 (5 O) 3.85 -18.6 21.8 22.1 22.5 0.98", "Ga 21 (4 O) 3.88 -14.2 -12.9 -12.8 -13.3 0.39", "Ga 27 (4 O) 3.90 20.6 15.8 15.8 16.5 0.76", "Ga 19 (5 O) 3.95 -15.0 17.5 17.6 18.1 0.76"]}, "run_times": ["r²SCAN ground state, with core levels and field gradients, in VASP, 2 runs (171 atoms): 720 to 1,015 s each on 16 vCPUs (AMD EPYC, Intel Xeon).", "LAK ground state, with core levels and field gradients, in VASP (171 atoms): 651 s on 16 vCPUs (Intel Xeon).", "HSE06 ground state, with core levels and field gradients, in VASP (171 atoms): 3,133 s on 16 vCPUs (Intel Xeon)."]}